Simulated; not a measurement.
{"material": "amorphous Al₀.₇Lu₀.₃O₀.₉₁N₀.₃₉ on GaN", "family": "amorphous insulators on GaN and silicon carbide", "design": {"channel": "GaN", "host": "Al", "guest": "Lu", "share": 0.3, "nitrogen": 0.3}, "what": "one cell of amorphous Al₀.₇Lu₀.₃O₀.₉₁N₀.₃₉", "formula": "Al37Lu16N21O48", "method": "Quenched from the melt with the learned potential PET-MAD, which also gave the vibrations, and relaxed with its cell in r²SCAN (our DFT code). The gap with vibrations is from one snapshot, so its difference from the gap at rest is noisy. A gap is at Γ. It passes over one filled level for every 20 anions, and up to as many empty ones that are spread over fewer than ten atoms. The optical permittivity is from r²SCAN in VASP.", "check_against_measurements": {"summary": "Barriers for holes were compared with 18 photoemission values from three groups, mostly of simple oxides on GaN. A change of insulator within one group's values was 0.63 eV off, against 1.03 eV for predicting no change, but among the metal oxides alone it was hardly better than predicting no change. Barriers for electrons failed the same check (1.6 eV off, no better than no change), and oxynitrides, the interface's own dipole and the other properties are unchecked.", "properties": {"barrier for holes": {"bar": "missed, with an error in a change of 0.63 eV, where 0.5 was allowed and predicting no change gives 1.03", "least_change_taken_as_resolved": "0.65 eV"}}, "failed": {"barrier for electrons": "an error in a change of 1.63 eV, against a bar of 0.50 and 1.60 for predicting no change"}}, "known_limit": "Against 12 measured cases on GaN and SiC, ten of this method's conduction edges were within about 0.8 eV, as often high as low. MgO's was about 3 eV too low, and that of an oxide of Al and Ti 1.5 eV too high. So a change in the barrier for electrons between insulators was no better than predicting none.", "caveats": ["By our own rule, a cell is partly crystallised if its cations' strongest Bragg peak is over half a perfect crystal's. Glassy ones have 0.15 to 0.4 of it, and some lie between.", "The hybrid's gaps of these glasses can miss those of real films by about 2 eV either way. Silica's is 9.9 eV against a measured 8.9 (Afanas'ev and Stesmans, 2000), and MgO's barriers on GaN are 2.3 eV for holes and 0.1 for electrons, against a measured 1.2 and 2.8 (Supardan and colleagues, 2019)."], "quench_ps": 13.8, "partly_crystallised": false, "gap_ev": {"r2scan": 3.326, "hse06": 4.192, "dielectric_dependent_pbe0": 5.228, "dielectric_dependent_pbe0_with_vibrations": 4.967}, "cations": {"Al": {"anions_around": 4.135, "median_bond_angstrom": 1.824}, "Lu": {"anions_around": 6.0, "median_bond_angstrom": 2.269}}, "largest_force_left_ev_angstrom": 0.053, "structure_from_learned_potential": {"lattice_angstrom": [[11.549, 0.0, 0.0], [0.0, 11.549, 0.0], [0.0, 0.0, 11.549]], "sites_fractional": [["O", 0.0556, 0.2911, 0.2696], ["Lu", 0.9276, 0.973, 0.7269], ["O", 0.527, 0.156, 0.1933], ["Al", 0.4948, 0.749, 0.924], ["Lu", 0.0721, 0.2465, 0.7458], ["Al", 0.3723, 0.3015, 0.3581], ["Al", 0.3117, 0.2739, 0.5947], ["O", 0.774, 0.3099, 0.2036], ["N", 0.9459, 0.1358, 0.6331], ["O", 0.6596, 0.9181, 0.0536], ["Al", 0.1667, 0.6987, 0.25], ["Al", 0.6415, 0.0411, 0.5479], ["Lu", 0.7521, 0.7165, 0.9056], ["Al", 0.9158, 0.6969, 0.6364], ["O", 0.372, 0.6762, 0.8774], ["O", 0.8465, 0.6505, 0.7608], ["Al", 0.9989, 0.5777, 0.0712], ["O", 0.5357, 0.3805, 0.1175], ["Al", 0.3486, 0.806, 0.1681], ["O", 0.0359, 0.7999, 0.4032], ["O", 0.8848, 0.9026, 0.2583], ["Al", 0.9149, 0.0439, 0.2044], ["Al", 0.2329, 0.0876, 0.4767], ["Lu", 0.3688, 0.9301, 0.6171], ["Al", 0.152, 0.1637, 0.2573], ["Al", 0.0055, 0.1268, 0.0053], ["Al", 0.5292, 0.4418, 0.2541], ["Lu", 0.1507, 0.7498, 0.5472], ["O", 0.2914, 0.1729, 0.3492], ["O", 0.6739, 0.0786, 0.8506], ["O", 0.5328, 0.3217, 0.3756], ["O", 0.4211, 0.8477, 0.0199], ["Al", 0.8209, 0.2411, 0.0706], ["O", 0.7987, 0.7402, 0.0862], ["O", 0.589, 0.8181, 0.8249], ["N", 0.0116, 0.6677, 0.205], ["O", 0.4439, 0.589, 0.4286], ["Al", 0.1285, 0.9326, 0.1118], ["O", 0.8903, 0.4544, 0.3076], ["N", 0.4867, 0.8413, 0.2345], ["N", 0.1864, 0.6147, 0.3918], ["O", 0.1181, 0.4781, 0.0954], ["Al", 0.1311, 0.9196, 0.3708], ["Al", 0.5726, 0.5242, 0.68], ["Al", 0.4495, 0.6938, 0.5348], ["Al", 0.3122, 0.5185, 0.3954], ["N", 0.8474, 0.0841, 0.058], ["Lu", 0.6188, 0.4436, 0.9683], ["O", 0.5767, 0.6545, 0.6056], ["O", 0.3505, 0.1167, 0.574], ["N", 0.0913, 0.0764, 0.3882], ["O", 0.347, 0.4112, 0.9602], ["O", 0.2859, 0.6674, 0.1483], ["Lu", 0.6392, 0.7237, 0.1728], ["Al", 0.082, 0.7984, 0.9315], ["O", 0.9168, 0.2871, 0.4721], ["Al", 0.3436, 0.9534, 0.9367], ["Al", 0.3289, 0.6122, 0.7489], ["Lu", 0.9922, 0.587, 0.3774], ["O", 0.0005, 0.8598, 0.0504], ["N", 0.7567, 0.3131, 0.946], ["O", 0.6501, 0.4455, 0.5679], ["N", 0.6831, 0.1892, 0.51], ["O", 0.3274, 0.7096, 0.6299], ["O", 0.4685, 0.2882, 0.6223], ["Al", 0.8202, 0.2184, 0.5843], ["O", 0.4151, 0.0805, 0.9843], ["O", 0.798, 0.9014, 0.8518], ["N", 0.9745, 0.4193, 0.7993], ["N", 0.9789, 0.283, 0.0335], ["O", 0.8542, 0.1422, 0.3046], ["O", 0.0526, 0.6291, 0.6575], ["Al", 0.9066, 0.2971, 0.3153], ["O", 0.0711, 0.8644, 0.792], ["N", 0.5229, 0.2911, 0.8632], ["N", 0.0673, 0.6427, 0.9365], ["Al", 0.92, 0.7898, 0.159], ["Al", 0.9017, 0.3921, 0.9427], ["O", 0.477, 0.8356, 0.4957], ["O", 0.6806, 0.7725, 0.3653], ["Al", 0.6591, 0.9417, 0.7589], ["O", 0.7578, 0.2868, 0.7089], ["O", 0.7443, 0.9512, 0.6228], ["N", 0.851, 0.6474, 0.4985], ["O", 0.2148, 0.5271, 0.794], ["Lu", 0.4071, 0.2576, 0.062], ["Al", 0.1606, 0.9837, 0.8366], ["Al", 0.064, 0.5567, 0.7967], ["O", 0.6198, 0.0005, 0.4002], ["Lu", 0.5169, 0.9928, 0.1197], ["Al", 0.3905, 0.377, 0.8182], ["Al", 0.6772, 0.237, 0.8345], ["Al", 0.7886, 0.4713, 0.1926], ["N", 0.2046, 0.8614, 0.2347], ["N", 0.0671, 0.0719, 0.1482], ["N", 0.3131, 0.9902, 0.7864], ["Lu", 0.6632, 0.1723, 0.3153], ["Al", 0.1, 0.3331, 0.1246], ["O", 0.9499, 0.8404, 0.6026], ["N", 0.2005, 0.9056, 0.9763], ["Al", 0.5837, 0.3101, 0.5302], ["N", 0.6541, 0.5419, 0.255], ["N", 0.0546, 0.0982, 0.8571], ["O", 0.5437, 0.0149, 0.6685], ["Lu", 0.4361, 0.1406, 0.7657], ["O", 0.3715, 0.4327, 0.2739], ["Al", 0.7532, 0.9978, 0.968], ["Lu", 0.6775, 0.5989, 0.4431], ["O", 0.3097, 0.3794, 0.4773], ["O", 0.2304, 0.2494, 0.1381], ["Lu", 0.8514, 0.842, 0.4413], ["Al", 0.024, 0.1711, 0.4992], ["O", 0.6652, 0.5197, 0.7993], ["O", 0.4307, 0.499, 0.7269], ["Al", 0.5552, 0.8651, 0.3716], ["Lu", 0.8158, 0.4684, 0.7035], ["Lu", 0.2498, 0.5639, 0.9933], ["O", 0.59, 0.6539, 0.9987], ["O", 0.2864, 0.2805, 0.7502], ["O", 0.1587, 0.2193, 0.5661], ["N", 0.8536, 0.5083, 0.0473], ["N", 0.225, 0.9223, 0.5022]]}, "structure_after_r2scan": {"lattice_angstrom": [[11.473, 0.021, 0.276], [0.021, 11.735, 0.046], [0.276, 0.046, 11.453]], "sites_fractional": [["O", 0.0514, 0.2904, 0.2614], ["Lu", 0.9424, 0.9743, 0.7218], ["O", 0.5397, 0.1496, 0.1784], ["Al", 0.4974, 0.7485, 0.9188], ["Lu", 0.0673, 0.2468, 0.7511], ["Al", 0.3664, 0.3069, 0.3624], ["Al", 0.3116, 0.2723, 0.6003], ["O", 0.7744, 0.3072, 0.2044], ["N", 0.9417, 0.1391, 0.6365], ["O", 0.6681, 0.9134, 0.0359], ["Al", 0.1597, 0.7064, 0.2598], ["Al", 0.6465, 0.0411, 0.539], ["Lu", 0.7559, 0.7422, 0.9153], ["Al", 0.9131, 0.6951, 0.646], ["O", 0.3773, 0.6734, 0.8759], ["O", 0.8359, 0.6526, 0.7717], ["Al", 0.9928, 0.5785, 0.0769], ["O", 0.5343, 0.3803, 0.1188], ["Al", 0.3497, 0.8044, 0.17], ["O", 0.04, 0.8072, 0.4026], ["O", 0.8812, 0.9049, 0.2639], ["Al", 0.9121, 0.0429, 0.2048], ["Al", 0.2341, 0.0933, 0.4735], ["Lu", 0.3706, 0.9389, 0.6105], ["Al", 0.1508, 0.1657, 0.251], ["Al", 0.0084, 0.1241, 0.0027], ["Al", 0.5271, 0.4387, 0.2565], ["Lu", 0.1466, 0.7555, 0.5515], ["O", 0.2902, 0.1812, 0.3426], ["O", 0.6761, 0.0846, 0.8441], ["O", 0.5281, 0.3161, 0.3735], ["O", 0.4229, 0.846, 0.0185], ["Al", 0.8217, 0.2402, 0.0676], ["O", 0.7987, 0.7367, 0.098], ["O", 0.5947, 0.8243, 0.8216], ["N", 0.0062, 0.6675, 0.2136], ["O", 0.4412, 0.5923, 0.43], ["Al", 0.1276, 0.9313, 0.1123], ["O", 0.8809, 0.4503, 0.3147], ["N", 0.4889, 0.8375, 0.2347], ["N", 0.1823, 0.6176, 0.3983], ["O", 0.1111, 0.4771, 0.0963], ["Al", 0.1339, 0.9269, 0.3733], ["Al", 0.5681, 0.5159, 0.6749], ["Al", 0.4487, 0.694, 0.5371], ["Al", 0.3097, 0.5231, 0.4021], ["N", 0.8468, 0.0854, 0.058], ["Lu", 0.624, 0.4505, 0.9704], ["O", 0.5736, 0.6481, 0.605], ["O", 0.3539, 0.1214, 0.5646], ["N", 0.0939, 0.082, 0.3886], ["O", 0.3465, 0.4142, 0.9645], ["O", 0.2826, 0.6703, 0.1519], ["Lu", 0.6339, 0.7104, 0.1776], ["Al", 0.0843, 0.7979, 0.9324], ["O", 0.9188, 0.2879, 0.473], ["Al", 0.3463, 0.9517, 0.9368], ["Al", 0.3283, 0.6105, 0.7506], ["Lu", 0.9903, 0.5749, 0.3836], ["O", 0.9994, 0.8591, 0.0548], ["N", 0.7565, 0.3137, 0.9466], ["O", 0.6455, 0.4414, 0.5574], ["N", 0.6843, 0.1888, 0.5064], ["O", 0.3222, 0.7077, 0.6325], ["O", 0.4679, 0.2866, 0.6277], ["Al", 0.8174, 0.2196, 0.5844], ["O", 0.4169, 0.0747, 0.9849], ["O", 0.8049, 0.9135, 0.8407], ["N", 0.9722, 0.4242, 0.7961], ["N", 0.983, 0.2799, 0.0214], ["O", 0.8535, 0.1424, 0.3053], ["O", 0.0506, 0.6302, 0.6633], ["Al", 0.9034, 0.2938, 0.3165], ["O", 0.0818, 0.8614, 0.7886], ["N", 0.5186, 0.2879, 0.8693], ["N", 0.0614, 0.6459, 0.9408], ["Al", 0.9171, 0.7903, 0.1673], ["Al", 0.9018, 0.3939, 0.9418], ["O", 0.4804, 0.8333, 0.4984], ["O", 0.6832, 0.7672, 0.3646], ["Al", 0.6642, 0.9459, 0.751], ["O", 0.7549, 0.294, 0.7055], ["O", 0.7491, 0.9481, 0.6063], ["N", 0.8513, 0.6399, 0.5102], ["O", 0.2127, 0.5293, 0.8021], ["Lu", 0.4166, 0.2542, 0.0566], ["Al", 0.1668, 0.9797, 0.8351], ["Al", 0.062, 0.5585, 0.8019], ["O", 0.6191, 0.9996, 0.3938], ["Lu", 0.5235, 0.9861, 0.1135], ["Al", 0.3881, 0.3748, 0.821], ["Al", 0.676, 0.2427, 0.8356], ["Al", 0.7863, 0.4648, 0.1963], ["N", 0.2061, 0.8656, 0.2347], ["N", 0.0667, 0.0705, 0.146], ["N", 0.3211, 0.9911, 0.786], ["Lu", 0.6612, 0.171, 0.3084], ["Al", 0.0999, 0.3313, 0.1145], ["O", 0.9521, 0.8334, 0.6058], ["N", 0.2015, 0.9025, 0.9741], ["Al", 0.5825, 0.3069, 0.5271], ["N", 0.6508, 0.5364, 0.2575], ["N", 0.0561, 0.0903, 0.8518], ["O", 0.549, 0.0175, 0.6647], ["Lu", 0.4414, 0.1408, 0.7681], ["O", 0.3692, 0.4366, 0.2799], ["Al", 0.7573, 0.0088, 0.9587], ["Lu", 0.6803, 0.5949, 0.4435], ["O", 0.3066, 0.3818, 0.4866], ["O", 0.2299, 0.2478, 0.1272], ["Lu", 0.8509, 0.8378, 0.4479], ["Al", 0.0253, 0.175, 0.5019], ["O", 0.6569, 0.5041, 0.7917], ["O", 0.4245, 0.4936, 0.7244], ["Al", 0.5597, 0.8635, 0.3698], ["Lu", 0.8172, 0.4723, 0.6987], ["Lu", 0.2487, 0.5648, 0.9984], ["O", 0.5943, 0.6586, 0.9955], ["O", 0.282, 0.2789, 0.7572], ["O", 0.1588, 0.2187, 0.57], ["N", 0.8531, 0.5031, 0.052], ["N", 0.2235, 0.9302, 0.5043]]}, "run_times": ["r²SCAN and HSE06 on the channel's crystal in our DFT code (4 atoms): 11 s on 16 vCPUs (Intel Xeon).", "melt, quench and vibrations of the glass with PET-MAD, 6 runs (122 atoms): 2,186 to 2,506 s each on 4 vCPUs (AMD EPYC).", "r²SCAN relaxation of the glass in our DFT code, 6 runs (122 atoms): 172 to 627 s each on 16 vCPUs (AMD EPYC, Intel Xeon).", "levels of the glass in our DFT code, once with HSE06 and twice with dielectric-dependent PBE0, 6 runs (122 atoms): 349 to 1,101 s each on 16 vCPUs (AMD EPYC, Intel Xeon).", "melt and quench of the insulator on the channel with PET-MAD, 10 runs (298 atoms): 1,158 to 2,113 s each on 16 vCPUs (AMD EPYC).", "r²SCAN relaxation of the stack in our DFT code, 10 runs (388 atoms): 337 to 1,440 s each on 16 vCPUs (AMD EPYC, Intel Xeon)."]}